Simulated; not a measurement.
{"formula": "NaI", "space_group": "Fm-3m", "property": "the elastic constants, and the bulk, shear and Young's moduli", "method": {"name": "small strains, starting from the crystal as relaxed in r²SCAN", "program": "our DFT code", "run_in": "r²SCAN", "as_run": ["Our DFT code strained the relaxed crystal, in r²SCAN."], "in_general": "The cell is strained slightly along each independent direction, its atoms are relaxed, and the elastic constants are read from the stresses, in the ground state's own method and magnetic order. The moduli are Hill's means for a dense polycrystal at 0 K. They say how a perfect crystal gives at first, and nothing of when it yields or breaks. Our DFT code, VASP or ABINIT gives the forces and stresses, and our own scripts fit the constants to them. Outside our DFT code they also relax the atoms, and they correct VASP's stress for its cutoff."}, "notes": ["Our DFT code strained the relaxed crystal, in r²SCAN."], "structure": {"cell": {"a": 6.461}, "sites": [["Na", "4a", 0, 0, 0], ["I", "4b", 0.5, 0.5, 0.5]], "relaxed_in": "r²SCAN", "starting_structure": "a measured one from the Crystallography Open Database"}, "values": {"bulk_modulus_in_GPa": 17, "shear_modulus_in_GPa": 10, "Young's_modulus_in_GPa": 25}, "notes_on_the_results": {"notes": ["Elastic constants in GPa (atoms relaxed under strains of about 1%): C₁₁ = 35.6, C₁₂ = 8.0, C₄₄ = 8.1.", "A polycrystal, by Hill's mean: bulk modulus 17.2 GPa, shear modulus 10.1 GPa, Young's modulus 25.3 GPa, Poisson's ratio 0.25."]}, "run_times": {"this_calculation": ["Our DFT code, r²SCAN relaxation in a fixed cell for the elastic constants, 2 runs (2 atoms, 7×7×7 k-mesh, 1 step): 5 to 9 s each on 4 vCPUs (Intel Xeon)."]}}